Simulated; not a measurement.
{"formula": "TiFe2P2", "space_group": "P-3m1", "property": "optical response and colour of a metal", "method": {"name": "r²SCAN", "program": "dft", "known_error": "In our tests on 21 metals, its reflectance near 633 nm missed the measured one by 4 percentage points in the median, but by 19 to 28 in copper, TiN and AuAl₂, and in an earlier test by 38 in VN."}, "notes": ["The spectrum is that of independent particles, without local fields or spin–orbit coupling. The free electrons' damping isn't calculated, but taken as 0.1 eV. The transitions between bands are smeared by 0.1 eV, and their lifetimes, which would smooth peaks and dips, are left out.", "A reflectance is a flat surface's at normal incidence, and the colour is that of its mirror reflection in daylight. They and ε are means over polarisations. The film is free-standing and has that mean ε, and the sunlight is AM1.5G. The sphere is far smaller than the wavelength, and a value for a range is a mean over photon energy.", "These are the figures of the magnetic order that is given, and can change much with that order. The plasma energy and colour can be far off if the moments are false. Its magnetic order, with its orbitals, has less symmetry than the structure, and so adds to any difference between polarisations. Domains, or warmth, would average that part out.", "The lowest plasmon is taken as the first energy at which ε₁ rises through zero with an ε₂ under 2, or under 5 if that zero is sharp. The strongest peak of energy loss can lie far higher. Over 8 eV ε₁ often grazes zero, so the plasmon can be many eV wide, and another zero could have counted. Its energy hasn't been tested against measurement.", "The remaining notes are on the crystal's structure and ground state.", "r²SCAN puts the magnetic metals Cr, Fe and Co too low in energy beside many of their compounds, so one that has been made can seem unstable, most of all where that element is among its competing phases.", "r²SCAN can give a metal moments that are too large, or that the real one lacks, and can choose the wrong order."], "caution": "The crystal's structure or ground state is in some doubt; see the notes after the results.", "values": {"unscreened_plasma_energy_of_free_electrons_eV": 2.59, "polarisation_of_plasmon_and_onset": "along c", "lowest_plasmon_eV": 9.01, "interband_onset_eV": null, "reflectance_percent": {"450 nm": 49, "550 nm": 49, "633 nm": 50, "650 nm": 50}, "permittivity_at_633_nm": {"ε1": 2.9, "ε2": 18}, "interband_ε2": {"0.5 eV": 58, "0.75 eV": 48, "1 eV": 33, "1.25 eV": 28, "1.5 eV": 22, "2 eV": 18, "3 eV": 12, "5 eV": 9.9}, "colour_CIELAB": {"L*": 76, "a*": 0, "b*": 1, "C*": 1}, "sunlight_absorbed_by_an_opaque_piece_percent": 46, "daylight_through_a_10_nm_film_percent": 26, "width_of_hyperbolic_range_eV": null, "absorption_of_a_small_sphere_in_water_um2_per_um3": {"400 to 700 nm": 16, "700 to 1350 nm": 5.6}, "mean_interband_ε2_from_800_to_2500_nm": 36}, "structure": {"cell": {"a": 3.704, "c": 5.725}, "sites": [["Ti", "1a", 0, 0, 0], ["Fe", "2d", "1/3", "2/3", 0.3478], ["P", "2d", "1/3", "2/3", 0.7448]], "relaxed_in": "r²SCAN", "starting_structure": "a guess, made by putting other elements into a known structure and scaling its cell"}, "ground_state": {"method": "r²SCAN", "program": "dft", "energy_above_hull_meV_per_atom": 139, "magnetic_order": "antiferromagnetic"}, "notes_on_the_results": {"notes": ["The free electrons' plasma energy is 2.59 eV (2.3 across c and 3.1 along c). The plasmon is given for light polarised along c, where the crystal conducts best. That polarisation's ε₁ first rises through zero at 0.87 eV, but with an ε₂ of 30 that is too damped to count as a plasmon. The lowest zero that is sharp, or has little loss, is the plasmon at 9.01 eV.", "For light polarised along c, the ε₂ of the transitions between bands is already over 1 at 0.3 eV, the lowest energy that is looked at, so no onset is given. A clear window, in which it stays under 1 just above the plasmon, is looked for only where the plasmon lies under 5 eV.", "At 633 nm, depending on the polarisation, the reflectance runs from 48 to 51%, a contrast of 3 points.", "The absorption of a small sphere of it in water has no strong, clear peak between 0.5 and 5 eV, but rises to 47 μm² per μm³ by 5 eV. The sphere's plasmon needs ε₁ near −3.5 and a small ε₂.", "From 0.3 eV, the lowest energy that is looked at, to 1.80 eV, ε₁ is negative for one polarisation and positive for another, and that is the widest of several such stretches. But to count as hyperbolic it has to be larger in size than ε₂ in both, and no such range is 0.05 eV wide. Within that stretch it comes nearest at 0.54 eV, where ε is 7.8 + 64i across c and −18 + 49i along c.", "The order of its spins splits polarisations that the structure makes alike, so its contrast between polarisations and any hyperbolic range may owe something to that order, and aren't given as values.", "The remaining notes are on the crystal's structure and ground state.", "In its magnetic order, a distortion strains the crystal by up to 0.3%, which is averaged out in the structure that is given."]}, "run_times": {"this_property": ["r²SCAN single point with independent-particle optics (10 atoms, 1,152 k-points, 129 bands, k·p interpolation between the k-points, spin-polarised): 3.0 min on 16 vCPUs (AMD EPYC)."]}}